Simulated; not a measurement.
{"formula": "BaSm2CuO5", "space_group": "Pnma", "property": "relaxed structure and ground state", "method": {"name": "r²SCAN+D3", "program": "our DFT code", "in_general": "The crystal is relaxed with density functional theory in our DFT code, a plane-wave PAW code, using r²SCAN+D3, with spin. That is r²SCAN, a meta-GGA functional, with the D3(BJ) correction for dispersion forces. DFT starts from a learned potential's guess (PET-MAD or PET-OMat) where that lies near the starting structure, and from the starting structure too where the guess goes far. A few collinear magnetic orders are tried wherever a moment survives, and the relaxation keeps the starting symmetry unless such an order lowers it. All this is at 0 K, for perfectly ordered crystals, without zero-point energy, spin–orbit coupling or a Hubbard U. D3 adds an attraction between pairs of atoms, whose strength goes by their elements and their numbers of neighbours. It is used with Becke–Johnson damping and without its three-body term. D4 has one, but its pair terms differ too, since they depend on charges and have other fitted numbers. In the binding between layers, chains or molecules, that difference outweighed the triples in about half of 38 crystals that we compared. For some elements the pairs' strength can change abruptly with the number of neighbours, which put steps of up to 75 meV per atom in the energies of their measured crystals as we scaled the cells. Such steps turned up with Cr, Mn, Fe, Co, Ni, Ge, Mo, Tc, Ru, Pd, In, Sn, W, Re, Tl and Pb, though seldom with some of them.", "caveats": ["Holding 4f in the core leaves false steps in formation energy. Beyond La's own error against measurement, our sesquioxides in plain r²SCAN are bound too weakly by 0.4 eV for each Pr, 0.25 for Nd and 0.1 for Sm, and too strongly by up to 0.1 for Tb to Er and 0.2 for Tm.", "The steps are smaller in alloys. The energy above competing phases mostly cancels these steps. A frozen 4f shell overstates the lanthanides' contraction. In our r²SCAN tests against measured cells, insulators' volumes were typically 2% too large with Pr or Nd and 1 to 2% too small with Dy to Tm, against 0.5% too large with Y, La or Lu.", "Our PAW files hold the 4f electrons of Sm in the core, as those of a trivalent ion, so its 4f moments and levels are left out unless a method treats that shell by name."]}, "notes": ["Sm is calculated as trivalent, with its 4f electrons held in the core, so their moment and levels are left out. Its PAW file is pslibrary's, regenerated by Quantum ESPRESSO 7.5's atomic code with an added f projector that was set by agreement with VASP.", "Holding 4f in the core leaves false steps in formation energy. Beyond La's own error against measurement, our sesquioxides in plain r²SCAN are bound too weakly by 0.4 eV for each Pr, 0.25 for Nd and 0.1 for Sm, and too strongly by up to 0.1 for Tb to Er and 0.2 for Tm. Gd's and Lu's, with 4f in the valence, are 0.15 and 0.2 too weak on that scale. The steps are smaller in alloys. The energy above competing phases mostly cancels these steps. A frozen 4f shell overstates the lanthanides' contraction. In our r²SCAN tests against measured cells, insulators' volumes were typically 2% too large with Pr or Nd and 1 to 2% too small with Dy to Tm, against 0.5% too large with Y, La or Lu."], "structure": {"cell": {"a": 12.328, "b": 5.74, "c": 7.259}, "sites": [["Ba", "4c", 0.0935, 0.25, 0.0683], ["Sm", "4c", 0.2114, 0.25, 0.6132], ["Sm", "4c", 0.4254, 0.25, 0.8954], ["Cu", "4c", 0.3393, 0.25, 0.2835], ["O", "4c", 0.4017, 0.25, 0.5746], ["O", "8d", 0.0669, 0.5112, 0.6693], ["O", "8d", 0.2274, 0.0082, 0.3496]], "relaxed_in": "r²SCAN+D3", "starting_structure": "a measured one from the Crystallography Open Database", "before_relaxation": {"space_group": "Pnma", "cell": {"a": 12.405, "b": 5.744, "c": 7.283}, "sites": [["Ba", "4c", 0.0942, 0.25, 0.0679], ["Sm", "4c", 0.211, 0.25, 0.6146], ["Sm", "4c", 0.4261, 0.25, 0.8946], ["Cu", "4c", 0.3408, 0.25, 0.2868], ["O", "4c", 0.405, 0.25, 0.576], ["O", "8d", 0.063, 0.511, 0.668], ["O", "8d", 0.226, 0.006, 0.351]]}}, "values": {"volume_Å3_per_atom": 14.27, "density_g_per_cm3": 7.52, "band_gap_eV": 1.56, "least_direct_gap_eV": 1.65, "magnetic_order_without_4f_moments": "antiferromagnetic", "net_spin_moment_without_4f_moments_μB_per_formula_unit": 0.0, "largest_atomic_spin_moment_without_4f_moments_μB": 0.63}, "measured": ["Measured at an unlisted temperature: a = 12.405 Å, b = 5.744 Å and c = 7.283 Å (Schiffler and Müller-Buschbaum, Zeitschrift für anorganische und allgemeine Chemie, 1986; COD 2002374). The relaxed volume is 1.0% smaller. In the measured cell, the relaxed fractional coordinates put every atom within 0.05 Å of its measured place."], "notes_on_the_results": {"notes": ["Relaxed BaSm₂CuO₅: space group Pnma, 36 atoms in the primitive cell, 14.27 Å³ per atom, 7.52 g/cm³", "Neighbours: Ba has 11 O at 2.58 to 3.28 Å. Sm1 has 7 O (3 at 2.36, 2 at 2.37 and 2 at 2.39 Å). Sm2 has 7 O (3 at 2.35 and 4 at 2.42 Å) and 1 Cu at 3.01 Å. Cu has 5 O (2 at 1.98, 2 at 2.01 and 1 at 2.25 Å) and 2 Sm at 2.87 and 3.01 Å [CuO₅ square pyramid]. O1 has 1 Cu at 2.25 Å, 2 Sm at 2.35 and 2.36 Å and 3 Ba (1 at 2.58 and 2 at 2.87 Å). O2 and O3 have 1 Cu at 1.98 to 2.01 Å, 3 Sm at 2.35 to 2.42 Å and 2 Ba at 2.97 to 3.28 Å. The shortest Ba–Cu distance is 3.31 Å, Sm–Sm 3.34 Å, Ba–Sm 3.61 Å and Ba–Ba 3.81 Å.", "Formation energy: −2.959 eV per atom, from bcc Ba (space group Im-3m), rhombohedral Sm (space group R-3m), fcc Cu (space group Fm-3m) and O₂ molecules.", "Magnetism: antiferromagnetic, with no net moment. Spins are parallel out to 5.74 Å, and opposed in all of the Cu–Cu pairs at 5.82 Å and in all at 6.18 Å. The spins form (100) layers 2.2 to 4.0 Å apart, two up and two down. The moments within atomic spheres, whose radii are about 0.4 of each atom's shortest bond and so grow with it, are Cu ±0.63, O2 ±0.09, O3 ±0.09 μB. Sm's 4f moment is left out, since its 4f electrons are held in the core.", "This is the lowest state found from 14 collinear starts. On the structure relaxed from parallel spins, rougher runs with fewer k-points give the states these energies in meV per Cu, by the share of Cu–Cu pairs that are opposed: this order (none at 5.12 Å and all at 5.82 Å), −9.9; half at 5.12 Å, half at 5.82 Å and all at 7.26 Å, −9.8; half at 5.12 Å, half at 5.82 Å and none at 7.26 Å, −9.7; all at 5.12 Å and none at 5.82 Å, −8.7; parallel, 0. With the full k-points, and relaxed only where that promised a gain, this state lies 9.7 meV per Cu below parallel spins. This order promised next to none, so its structure is the one to which the parallel start relaxed. The list leaves out further states, from −5.4 up.", "Band gap (r²SCAN+D3): 1.56 eV, indirect, from the zone-boundary point k = (0.5, 0, 0) to a point near k = (0.49, 0.36, 0). The least direct gap is 1.65 eV, at a point near k = (0.49, 0.36, 0). Here k is in the reciprocal axes of the conventional cell."]}, "run_times": {"this_calculation": ["The learned potential PET-OMat, first guess at the structure, which DFT may not use (36 atoms): 9 s on 4 vCPUs (Intel Xeon).", "Our DFT code, r²SCAN+D3 single point, 10 runs (36 atoms): from 14 s (12 k-points, light settings) to 97 s (16 k-points, spin-polarised) on 4 vCPUs (AMD EPYC), summing to 5.7 min.", "Our DFT code, r²SCAN+D3 single point, 11 runs (spin-polarised): from 11 s (36 atoms, 24 k-points, light settings) to 2.6 min (72 atoms, 12 k-points, light settings) on 16 vCPUs, summing to 9.1 min.", "Our DFT code, r²SCAN+D3 relaxation (36 atoms, 40 k-points, spin-polarised, 6 steps): 32 s on 16 vCPUs (AMD EPYC).", "Our DFT code, r²SCAN+D3 single point with band energies, 3 runs (36 atoms, 105 k-points, spin-polarised): from 65 s (bands at 29 k-points) to 2.8 min (bands at 70 k-points) on 16 vCPUs, summing to 5.9 min.", "s-dftd3, D3 dispersion energies at several volumes (36 atoms): 2 s on 4 vCPUs (AMD EPYC).", "Together these used 4.5 vCPU-hours."]}}